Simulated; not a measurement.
{"material": "amorphous SiO₂/largely crystalline HfO₂ with an oxide layer of 50% Al and 50% Bi", "family": "dipole layers between amorphous silica and largely crystalline hafnia", "design": {"dopant": "Bi", "codopant": "Al", "share": 50}, "added_cations_1e14_per_cm2": {"Al": 3.63, "Bi": 3.63}, "method": "Learned potentials made this structure. NEP89 quenched the two films, and PET-MAD relaxed them, and then, with every mass set to 25 u, melted the middle of the stack at 5000 K, held it at 3200 K for 4.5 ps, cooled it to 1400 K in 9 ps and then to 100 K, and relaxed it. r²SCAN at 500 eV (PAW, Γ point, dipole correction) then relaxed it for up to 12 steps, towards 0.12 eV/Å. Atoms tagged 0 stayed where the potentials put them, and those tagged 2 moved as one body. The undoped stacks' and crystalline oxides' values were calculated beforehand in the DFT code, with the same PAW files. A threshold shift is the vacuum step of a blank, which is the same stack with a layer of HfO₂, less this stack's.", "check_against_measurements": "This method missed its check: for six elements, differences between mean shifts were 0.32 V off, where 0.25 was allowed and predicting no change gives 0.44. That supports a large change's direction, and not its size. The other quantities are unchecked. Measured with Al alone, in other stacks: +40 mV for each 10¹⁴/cm² (Suarez-Segovia et al., IEEE Electron Device Letters), and +0.12 V for 0.56 nm of its oxide (Zheng et al., IEEE Transactions on Electron Devices, 2022). No measured shift was compared for Bi.", "limits": "There is no silicon channel, gate metal or fixed charge, and the layer was put at the interface by hand. The potentials have no explicit long-range electrostatics. PET-MAD's energies favour large dipoles more than r²SCAN's do, so it probably exaggerates differences between layers. The slab's free faces can set its gap. The melt's height is fixed by an assumed volume for each oxide, which the added thickness mostly repeats.", "note": "This is one small glass. Its step scatters from glass to glass by 0.6 to 1.2 V, depending on the layer, so only the mean of many is a prediction. A state's shares are as the DFT code divides it among the atoms, and another division would give other shares.", "zero_of_the_shifts": "The blank only adds HfO₂ to HfO₂, which should shift nothing, yet its vacuum step lies 0.26 ± 0.05 V from that of the stack with no layer, for an unknown cause. So the zero of these shifts is unsure by about that much, and those from the blank were mostly more negative than the measured ones.", "threshold_shift_of_all_cells_V": {"mean": -0.333, "standard_error": 0.073, "cells": 126, "mean_from_the_stack_with_no_layer": -0.07}, "r2SCAN": {"vacuum_step_hafnia_less_silica_eV": -1.253, "slab_gap_eV": 3.992, "highest_filled_state_shares": {"O": 0.83, "Si": 0.03, "Hf": 0.01, "Al": 0.01, "Bi": 0.12}, "lowest_empty_state_shares": {"O": 0.39, "Si": 0.0, "Hf": 0.58, "Al": 0.0, "Bi": 0.03}, "threshold_shift_V": -0.387, "largest_force_left_eV_per_angstrom": 0.096, "dopants": {"Al": {"effective_coordination_number": 4.32, "oxygen_bond_angstrom": 1.802, "share_of_its_oxygens_on_Si": 0.29, "share_of_its_oxygens_on_Hf": 0.76}, "Bi": {"effective_coordination_number": 3.28, "oxygen_bond_angstrom": 2.176, "share_of_its_oxygens_on_Si": 0.43, "share_of_its_oxygens_on_Hf": 0.57}}, "Si_O_Si_bridges": 41, "oxygens_on_one_Si": 13, "O_O_bonds": 0}, "HSE06_on_that_structure": {"vacuum_step_hafnia_less_silica_eV": -1.408, "slab_gap_eV": 4.882}, "structure_from_the_learned_potentials": {"cell_angstrom": [10.5, 10.5, 29.0], "elements": "O O Si O Si O Si O O O O Si O Si O O Si O O O O O O Si O O O O Si O O O Si Si Si O O Si O O Si O Si O O Si Si O O Si O Si Si O Si Si O O O O O O O O O O O Si O O Si Si O O Hf Hf O O O Hf Hf O O O O Hf Hf O Hf O Hf Hf O O O O O O O Hf Hf O O O O O O O O O Hf Hf O O O Hf Hf O O Hf O Hf O O O O Hf O Hf Hf O Hf Hf O O O O O Hf O Hf O O O Al O O Bi Al Bi O O Bi O Al O O O Al O O O Bi O", "tags": "00001100111011010101000000110000100001011011001110101111010001100100101011122122111212212221211121221111211112211212122221222111222112221212122111111111111111111111", "positions_angstrom": [[2.664, 7.051, 7.464], [5.564, 3.476, 7.935], [6.219, 0.589, 6.965], [2.446, 10.055, 8.875], [4.125, 3.391, 11.928], [7.183, 2.879, 10.382], [6.163, 3.412, 6.435], [1.375, 8.033, 5.431], [10.39, 0.718, 12.416], [6.786, 6.552, 10.003], [0.006, 7.609, 12.04], [8.824, 4.387, 7.253], [5.155, 6.756, 12.091], [5.319, 1.147, 13.442], [7.292, 1.156, 8.077], [1.023, 5.442, 10.809], [5.41, 6.345, 5.941], [4.177, 7.206, 9.734], [6.736, 7.254, 5.632], [0.131, 9.779, 10.187], [0.376, 8.959, 7.683], [8.032, 5.595, 7.933], [9.531, 3.603, 8.493], [0.558, 3.048, 8.515], [3.46, 4.846, 8.514], [6.916, 9.828, 6.231], [6.536, 1.955, 14.149], [9.136, 1.215, 10.035], [0.179, 8.973, 6.084], [4.008, 6.889, 5.247], [3.392, 2.081, 8.536], [5.607, 4.732, 5.618], [1.082, 3.922, 11.377], [7.649, 8.38, 6.423], [3.836, 6.4, 8.391], [9.908, 4.815, 6.112], [5.872, 1.86, 5.968], [9.655, 0.104, 11.145], [5.21, 6.528, 7.54], [1.41, 7.702, 9.758], [8.768, 1.854, 16.181], [7.77, 8.082, 8.033], [5.506, 7.326, 10.656], [9.422, 6.807, 9.781], [9.162, 8.438, 5.785], [3.307, 0.58, 7.913], [8.016, 6.798, 9.0], [3.547, 7.436, 18.009], [10.308, 3.714, 12.313], [0.934, 4.253, 6.007], [2.507, 3.609, 12.103], [4.21, 3.451, 8.799], [7.846, 1.882, 9.414], [5.932, 10.198, 13.056], [1.122, 9.145, 9.104], [6.896, 9.211, 12.196], [0.987, 2.714, 5.385], [4.507, 3.581, 10.372], [1.383, 4.032, 7.536], [1.86, 5.415, 5.374], [4.829, 0.07, 7.661], [1.065, 2.977, 10.02], [8.271, 9.91, 11.665], [2.594, 0.757, 6.458], [7.766, 3.491, 6.453], [7.784, 3.177, 16.203], [0.278, 0.039, 5.578], [2.464, 6.873, 5.844], [6.025, 8.857, 10.862], [0.528, 1.597, 7.767], [0.317, 6.88, 10.646], [1.073, 1.298, 6.237], [2.007, 6.253, 16.295], [7.462, 6.327, 19.408], [9.141, 5.06, 19.403], [2.314, 8.613, 23.332], [0.843, 8.616, 21.938], [2.003, 2.049, 19.114], [8.814, 8.624, 21.731], [2.316, 1.611, 23.331], [4.662, 8.7, 19.277], [4.641, 6.509, 15.045], [6.145, 8.854, 17.941], [1.168, 10.364, 23.753], [8.103, 0.395, 19.253], [2.315, 5.109, 23.329], [10.231, 3.362, 22.216], [3.262, 9.96, 18.546], [7.568, 5.115, 23.316], [3.613, 6.862, 23.702], [4.978, 6.864, 22.226], [3.862, 1.404, 18.979], [3.611, 10.362, 23.707], [3.8, 1.662, 17.024], [9.906, 1.982, 17.358], [5.954, 1.613, 18.167], [8.814, 1.614, 21.734], [7.467, 3.731, 19.484], [0.846, 5.112, 21.933], [4.975, 10.363, 22.229], [5.719, 5.048, 19.457], [7.348, 7.906, 13.089], [5.187, 0.066, 20.112], [8.832, 5.479, 17.41], [3.56, 8.617, 21.746], [4.958, 4.288, 12.962], [0.678, 4.896, 18.502], [5.078, 3.106, 20.118], [4.313, 1.194, 14.744], [6.09, 8.615, 21.933], [4.979, 3.363, 22.226], [0.145, 1.697, 19.207], [10.006, 3.301, 20.134], [6.092, 1.612, 21.939], [0.039, 10.38, 20.074], [10.233, 6.864, 22.215], [7.38, 6.962, 17.43], [8.865, 6.867, 23.684], [6.422, 10.362, 23.751], [7.567, 8.615, 23.318], [8.818, 5.116, 21.731], [5.915, 5.904, 13.675], [1.168, 3.364, 23.753], [8.863, 10.366, 23.694], [3.564, 1.61, 21.745], [3.709, 4.751, 18.578], [3.983, 5.397, 16.51], [7.667, 4.656, 13.757], [7.569, 1.612, 23.322], [10.23, 10.366, 22.219], [3.612, 3.359, 23.702], [9.809, 8.64, 19.424], [6.899, 1.848, 19.909], [6.092, 5.115, 21.932], [6.423, 3.367, 23.747], [1.17, 6.861, 23.747], [4.889, 6.824, 20.142], [8.862, 3.365, 23.687], [0.842, 4.693, 16.479], [3.564, 5.11, 21.746], [5.759, 2.117, 16.114], [0.846, 1.615, 21.937], [6.424, 6.866, 23.746], [10.093, 6.783, 20.121], [0.099, 0.439, 14.162], [5.09, 3.878, 15.909], [7.673, 0.645, 16.45], [8.391, 2.904, 12.74], [7.472, 10.08, 17.835], [2.24, 8.615, 16.861], [8.623, 8.658, 17.812], [0.86, 8.276, 18.33], [2.29, 5.93, 19.548], [9.98, 4.773, 15.14], [8.279, 4.816, 15.521], [7.387, 6.396, 15.498], [9.427, 1.709, 14.719], [10.035, 9.323, 14.551], [2.774, 1.837, 15.571], [1.544, 0.768, 15.069], [5.748, 5.804, 17.599], [2.322, 3.557, 15.872], [9.433, 7.508, 13.829], [4.533, 1.818, 12.213]]}, "structure_after_r2SCAN": {"cell_angstrom": [10.5, 10.5, 29.0], "elements": "O O Si O Si O Si O O O O Si O Si O O Si O O O O O O Si O O O O Si O O O Si Si Si O O Si O O Si O Si O O Si Si O O Si O Si Si O Si Si O O O O O O O O O O O Si O O Si Si O O Hf Hf O O O Hf Hf O O O O Hf Hf O Hf O Hf Hf O O O O O O O Hf Hf O O O O O O O O O Hf Hf O O O Hf Hf O O Hf O Hf O O O O Hf O Hf Hf O Hf Hf O O O O O Hf O Hf O O O Al O O Bi Al Bi O O Bi O Al O O O Al O O O Bi O", "tags": "00001100111011010101000000110000100001011011001110101111010001100100101011122122111212212221211121221111211112211212122221222111222112221212122111111111111111111111", "positions_angstrom": [[2.664, 7.051, 7.464], [5.564, 3.476, 7.935], [6.219, 0.589, 6.965], [2.446, 10.055, 8.875], [3.886, 3.229, 11.873], [7.098, 2.788, 10.396], [6.163, 3.412, 6.435], [1.375, 8.033, 5.431], [10.373, 0.67, 12.369], [6.825, 6.486, 10.0], [0.005, 7.594, 12.056], [8.824, 4.387, 7.253], [5.347, 6.646, 12.16], [5.133, 1.062, 13.339], [7.292, 1.156, 8.077], [1.008, 5.441, 10.802], [5.41, 6.345, 5.941], [4.209, 7.102, 9.794], [6.736, 7.254, 5.632], [0.045, 9.775, 10.133], [0.376, 8.959, 7.683], [8.032, 5.595, 7.933], [9.531, 3.603, 8.493], [0.558, 3.048, 8.515], [3.46, 4.846, 8.514], [6.916, 9.828, 6.231], [6.335, 1.925, 13.997], [9.257, 1.372, 9.943], [0.179, 8.973, 6.084], [4.008, 6.889, 5.247], [3.392, 2.081, 8.536], [5.607, 4.732, 5.618], [0.942, 3.915, 11.35], [7.649, 8.38, 6.423], [3.836, 6.4, 8.391], [9.908, 4.815, 6.112], [5.872, 1.86, 5.968], [9.627, 0.197, 11.046], [5.21, 6.528, 7.54], [1.419, 7.731, 9.791], [8.538, 1.695, 16.059], [7.77, 8.082, 8.033], [5.561, 7.235, 10.695], [9.442, 6.83, 9.763], [9.162, 8.438, 5.785], [3.307, 0.58, 7.913], [8.033, 6.798, 8.993], [2.881, 7.457, 18.02], [10.106, 3.752, 12.195], [0.934, 4.253, 6.007], [2.3, 3.488, 12.13], [4.21, 3.451, 8.799], [7.853, 1.878, 9.403], [5.798, 10.151, 12.957], [1.113, 9.155, 9.102], [6.908, 9.326, 12.093], [0.987, 2.714, 5.385], [4.408, 3.541, 10.389], [1.383, 4.032, 7.536], [1.86, 5.415, 5.374], [4.829, 0.07, 7.661], [1.052, 2.972, 10.011], [8.099, 10.241, 11.435], [2.594, 0.757, 6.458], [7.766, 3.491, 6.453], [7.599, 3.055, 16.1], [0.278, 0.039, 5.578], [2.464, 6.873, 5.844], [6.045, 8.78, 10.829], [0.528, 1.597, 7.767], [0.318, 6.89, 10.651], [1.073, 1.298, 6.237], [1.63, 6.223, 16.13], [7.018, 6.26, 19.228], [8.738, 5.032, 19.211], [1.877, 8.568, 23.141], [0.407, 8.571, 21.747], [1.698, 2.064, 18.947], [8.378, 8.579, 21.54], [1.879, 1.566, 23.14], [4.147, 8.674, 19.101], [4.198, 6.448, 14.915], [5.615, 8.79, 17.778], [0.732, 10.319, 23.561], [7.708, 0.14, 19.199], [1.878, 5.064, 23.138], [9.795, 3.317, 22.025], [2.897, 10.034, 18.22], [7.132, 5.07, 23.125], [3.176, 6.817, 23.51], [4.541, 6.819, 22.035], [3.532, 1.396, 18.811], [3.175, 10.317, 23.516], [3.674, 1.948, 16.916], [9.628, 1.789, 17.27], [5.792, 1.292, 17.981], [8.378, 1.569, 21.543], [7.077, 3.642, 19.29], [0.41, 5.067, 21.742], [4.539, 10.318, 22.037], [5.309, 5.012, 19.28], [7.602, 8.215, 13.016], [4.735, 0.009, 19.955], [8.351, 5.417, 17.244], [3.124, 8.572, 21.554], [4.659, 4.085, 12.958], [0.253, 4.87, 18.289], [4.72, 2.991, 19.878], [4.163, 1.134, 14.68], [5.654, 8.57, 21.741], [4.542, 3.318, 22.034], [-0.134, 1.646, 19.111], [9.616, 3.258, 19.945], [5.656, 1.567, 21.748], [-0.34, 10.343, 19.932], [9.797, 6.819, 22.023], [6.907, 6.935, 17.255], [8.429, 6.822, 23.493], [5.986, 10.316, 23.559], [7.131, 8.57, 23.126], [8.382, 5.07, 21.54], [5.591, 5.596, 13.776], [0.731, 3.319, 23.561], [8.427, 10.321, 23.503], [3.128, 1.565, 21.554], [3.279, 4.704, 18.404], [3.618, 5.248, 16.297], [7.437, 4.526, 13.694], [7.133, 1.567, 23.13], [9.793, 10.321, 22.028], [3.176, 3.314, 23.51], [9.256, 8.699, 19.197], [6.597, 1.751, 19.778], [5.656, 5.07, 21.74], [5.986, 3.322, 23.556], [0.734, 6.816, 23.556], [4.459, 6.773, 19.96], [8.426, 3.32, 23.496], [0.586, 4.616, 16.316], [3.128, 5.064, 21.554], [5.614, 2.129, 15.966], [0.41, 1.57, 21.745], [5.988, 6.82, 23.554], [9.629, 6.809, 19.89], [0.033, 0.409, 14.111], [5.047, 3.959, 15.63], [7.403, 0.53, 16.256], [8.226, 2.852, 12.657], [6.899, 10.1, 17.704], [1.743, 8.636, 16.601], [8.054, 8.621, 17.596], [0.245, 8.497, 17.977], [1.886, 5.919, 19.357], [9.693, 4.694, 15.047], [7.997, 4.758, 15.463], [6.999, 6.296, 15.343], [9.246, 1.568, 14.621], [10.234, 9.242, 14.583], [2.671, 1.908, 15.45], [1.406, 0.859, 15.064], [5.265, 5.808, 17.454], [2.207, 3.642, 15.643], [9.414, 7.502, 13.819], [4.272, 1.652, 12.12]]}, "run_times": ["melt and quench of 2 cells with the learned potential PET-MAD, 64 runs (164 atoms): 3,528 to 5,524 s each on 4 vCPUs (AMD EPYC).", "r²SCAN relaxation, 128 runs (164 atoms): 132 to 892 s each on 16 vCPUs (AMD EPYC, Intel Xeon).", "HSE06 single point, 4 runs (164 atoms): 434 to 742 s each on 16 vCPUs (AMD EPYC, Intel Xeon)."]}